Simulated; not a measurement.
{"formula": "TiNb5Ir2", "space_group": "P-4m2", "property": "phonon-limited electrical resistivity", "method": {"name": "Harmonic phonons and their coupling to the electrons by linear response in r²SCAN, without spin–orbit coupling, and then the Boltzmann equation, whose result our own script scales to the converged plasma energy", "program": "dft", "known_error": "In our tests it gave 0.35 to 1.6 times the measured resistivities of 37 compounds, and typically 0.85 times."}, "notes": ["Its metals are perfectly ordered here, and a real alloy of them may not be. The resistivity is the ordered model's. Scattering by disorder is left out, and can far outweigh the phonons', so the disordered alloy's may be many times higher.", "The mesh of phonons stands for a supercell 15 Å wide. The electrons' smearing of 0.4 eV, with which the phonons were calculated, can hide a weak charge-density wave. For the sums over the Fermi surface, the phonons and their coupling were interpolated onto a much denser mesh.", "The resistivity that is given without an axis is the inverse of the conductivity's mean over directions, the mean free path is a mean too, and the plasma energy a root mean square.", "Spin–orbit coupling is left out, which may matter with Ir.", "In our tests on 20 superconductors, λ in r²SCAN was typically 1.5 times the value inferred from experiment."], "caution": "Some of these results are doubtful; see the notes after them.", "structure": {"cell": {"a": 5.129, "c": 5.108}, "sites": [["Ti", "1a", 0, 0, 0], ["Nb", "1d", 0, 0, 0.5], ["Nb", "4k", 0.2494, 0.5, 0.2464], ["Ir", "2g", 0, 0.5, 0.7494]], "relaxed_in": "r²SCAN", "starting_structure": "a calculated one from the Open Quantum Materials Database"}, "values": {"resistivity_300K_microohm_cm": 23, "resistivity_by_axis_300K_microohm_cm": {"a": 24, "c": 22}, "resistivity_rise_300K_percent_per_K": 0.37, "resistivity_77K_microohm_cm": 3.0, "resistivity_of_8nm_wire_along_best_of_three_axes_300K_microohm_cm": 31, "current_weighted_mean_free_path_300K_nm": 6.5, "drude_lifetime_300K_fs": 12, "electronic_thermal_conductivity_by_wiedemann_franz_300K_W_per_m_K": 32, "plasma_energy_eV": 4.2, "plasma_energy_by_axis_eV": {"a": 4.1, "c": 4.3}, "root_mean_square_fermi_speed_1e6_m_per_s": 0.45, "states_of_both_spins_at_fermi_level_per_eV_per_atom": 0.54, "electron_phonon_coupling_lambda": 0.36, "transport_electron_phonon_coupling": 0.38, "phonon_energy_below_which_half_of_the_transport_coupling_lies_meV": 20, "phonon_energy_below_which_half_of_the_resistivity_at_77K_lies_meV": 18}, "ground_state": {"method": "r²SCAN", "program": "dft", "energy_above_hull_meV_per_atom": 0, "magnetic_order": "none"}, "notes_on_the_results": {"notes": ["In μΩ cm, the resistivity is 1207 times the transport coupling, λ_tr, over the square of the plasma energy in eV, times 0.94 for how fully 300 K excites the phonons, and times 0.94 for the rest: the current favours the states that scatter least, and the bands change within kT of the Fermi level. The rise with temperature and the value at 77 K are by Ziman's formula, which at 77 K lay 10 to 80% above the full Boltzmann equation in our tests.", "The wire is a square one along c, the best of three directions at right angles, whose walls scatter every electron diffusely. Wires in other directions may differ: in our two tests on cubic metals, they gave up to 7% more in NiAl, and about twice as much in ReO₃.", "The mean free path isn't scaled to the converged plasma energy, and its convergence with the mesh for the Fermi surface wasn't checked. With an eighth of the points on the mesh for the Fermi surface, the resistivity comes out within 1%, and the wire's differs by 1%. The full mesh's density of states is within 3% of the converged one. The phonons' own mesh wasn't refined. The phonons were calculated directly at none of the wavevectors that would double the primitive cell, so an instability there could be missed."]}, "run_times": {"this_property": ["r²SCAN single point, 2 runs (8 atoms): 5 s (5×5×5 k-mesh) and 20 s (640 k-points) on 4 vCPUs (Intel Xeon).", "r²SCAN relaxation (8 atoms, 250 k-points, 3 steps): 13 s on 4 vCPUs (Intel Xeon).", "r²SCAN DFPT electron–phonon coupling with its ground state, Boltzmann resistivity and Eliashberg equations (8 atoms, 6×6×6 k-mesh, 3×3×3 q-mesh, 16×16×16 fine k- and q-mesh): 15 min on 60 vCPUs (Intel Xeon).", "Together these used 15 vCPU-hours."]}}